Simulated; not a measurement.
{"formula": "As2Te3", "space_group": "R-3m", "property": "infrared spectrum", "method": {"name": "r²SCAN+rVV10, from the harmonic vibrations at Γ and the Born charges, with the response to a field in r²SCAN", "program": "dft", "known_error": "In our tests of r²SCAN on 200 measured infrared and Raman lines of 41 crystals, half of the frequencies were within 1.6% and nine in ten within 7%, soft ones worst, but no intensity was compared with a measurement."}, "notes": ["By symmetry, the optical modes are 2A1g + 2Eg, seen in Raman spectra alone; and 2A2u + 2Eu, seen in infrared spectra alone.", "The lines are at their harmonic, transverse frequencies. Stability away from Γ wasn't calculated. Intensities are areas, averaged over directions and for a mole of the formula as it's written. A relative one has the largest as 100, and is null where symmetry forbids the line. Brackets give the direction of the field that is absorbed. Only the main shares of the kinetic energy are given. A line with no motion named may still stretch bonds.", "The remaining notes are on the crystal's structure and ground state.", "A real form can lie above another if it is made at high pressure or temperature. DFT can also misrank two forms, as r²SCAN puts rutile above anatase, and hcp Co above bcc.", "The ground state's two gaps alone don't show whether spin–orbit coupling has inverted the bands."], "caution": "Some of these results are doubtful; see the notes after them.", "values": {"infrared_active_lines": 4, "strongest_line_cm-1": 15, "its_intensity_km_per_mol": 7745, "total_intensity_km_per_mol": 8160, "highest_polar_longitudinal_frequency_cm-1": 188, "lines": [{"frequency_cm-1": 15, "symmetry": "Eu (⊥ c)", "relative_intensity": 100, "raman_active": false, "kinetic_energy": "As 72%, Te 28%", "motion": "stretches As–Te"}, {"frequency_cm-1": 56, "symmetry": "Eg", "relative_intensity": null, "raman_active": true, "kinetic_energy": "Te 57%, As 43%"}, {"frequency_cm-1": 78, "symmetry": "A1g", "relative_intensity": null, "raman_active": true, "kinetic_energy": "Te 75%, As 25%"}, {"frequency_cm-1": 109, "symmetry": "Eu (⊥ c)", "relative_intensity": 0, "raman_active": false, "kinetic_energy": "Te 100%"}, {"frequency_cm-1": 120, "symmetry": "A2u (∥ c)", "relative_intensity": 2, "raman_active": false, "kinetic_energy": "Te 98%"}, {"frequency_cm-1": 134, "symmetry": "Eg", "relative_intensity": null, "raman_active": true, "kinetic_energy": "As 57%, Te 43%", "motion": "stretches As–Te"}, {"frequency_cm-1": 179, "symmetry": "A2u (∥ c)", "relative_intensity": 4, "raman_active": false, "kinetic_energy": "As 70%, Te 30%", "motion": "stretches As–Te"}, {"frequency_cm-1": 206, "symmetry": "A1g", "relative_intensity": null, "raman_active": true, "kinetic_energy": "As 75%, Te 25%", "motion": "stretches As–Te"}]}, "structure": {"cell": {"a": 4.048, "c": 29.963}, "sites": [["As", "6c", 0, 0, 0.3949], ["Te", "3a", 0, 0, 0], ["Te", "6c", 0, 0, 0.2188]], "relaxed_in": "r²SCAN+rVV10", "starting_structure": "a calculated one from the Materials Project"}, "ground_state": {"method": "r²SCAN+rVV10", "program": "dft", "energy_above_hull_meV_per_atom": 17, "magnetic_order": "none"}, "notes_on_the_results": {"notes": ["The Born charges, as means over directions and each element's atoms, are 7.90 for As and −5.27 for Te.", "The polar mode at 15 cm⁻¹ is so soft that a small error in the forces would move it far.", "The lowest vibration at Γ, at 15 cm⁻¹, is too near zero to tell whether the crystal would distort.", "Spin–orbit coupling may invert the bands, and these values, which leave it out, could then be far off.", "The remaining notes are on the crystal's structure and ground state.", "The crystal lies 17 meV per atom above another structure of this formula, a measured one (COD 9017478) in space group C2/m, whose strongest bonds, judged by their lengths, form chains.", "In r²SCAN+rVV10, a gap as narrow as this crystal's is often half the real one, or less."]}, "run_times": {"this_property": ["r²SCAN+rVV10 finite-difference Γ-point phonons with their ground state, 2 runs (5 atoms): 2.0 min (1,250 k-points) and 2.5 min (338 k-points) on 16 vCPUs.", "r²SCAN DFPT permittivity and Born charges with their ground state, 2 runs (5 atoms): 42 min (338 k-points, 16,184-point k-mesh for the field's response in a reduced basis) and 52 min (1,250 k-points, 10,000-point k-mesh for the field's response in a reduced basis) on 32 vCPUs.", "Together these used 51 vCPU-hours."]}}